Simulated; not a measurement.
{"formula": "K6SnI8", "space_group": "Fm-3m", "property": "spin–orbit splittings at the band edges", "method": {"name": "r²SCAN with spin–orbit coupling", "program": "dft", "known_error": "In our tests on 11 semiconductors with no atom heavier than tellurium, r²SCAN's split-off energies were typically 5% under the measured ones (in Carrier and Wei, arXiv:cond-mat/0403409), while its gaps are usually too narrow, and its spin splittings have had only one test against measurement (Sakano et al., arXiv:1205.3005)."}, "notes": ["The bands, and so the gap, were made self-consistent with spin–orbit coupling, with no atom moved.", "The crystal has an inversion, which with time reversal keeps every level twofold, so no band's spins are split.", "Coordinates of k are in the reciprocal axes of the conventional cell.", "The remaining notes are on the crystal's structure and ground state.", "The gap of a halide in r²SCAN+rVV10 is typically 25 to 35% too narrow, by our tests.", "With spin–orbit coupling a gap in r²SCAN+rVV10 is usually too narrow, so it needn't be nearer the real one than the gap without."], "caution": "Some of these results are doubtful; see the notes after them.", "values": {"r²SCAN_gap_without_the_coupling_eV": 3.28, "r²SCAN_gap_with_the_coupling_eV": 3.14, "valence_top_at": "near k = (1, 0.08, 0)", "conduction_bottom_at": "L", "valence_spin_splitting_meV": 0, "valence_spin_splitting_coefficient_α_eV_Å": 0, "conduction_spin_splitting_meV": 0, "conduction_spin_splitting_coefficient_α_eV_Å": 0}, "structure": {"cell": {"a": 13.922}, "sites": [["K", "24d", 0, 0.25, 0.25], ["Sn", "4a", 0, 0, 0], ["I", "8c", 0.25, 0.25, 0.25], ["I", "24e", 0.2308, 0, 0]], "relaxed_in": "r²SCAN+rVV10", "starting_structure": "a guess, made by putting other elements into another crystal's structure, and relaxing or resizing it with learned potentials"}, "ground_state": {"method": "r²SCAN+rVV10", "program": "dft", "energy_above_hull_meV_per_atom": 9, "magnetic_order": "none"}, "notes_on_the_results": {"notes": ["Without the coupling, the conduction edge at L has three levels within 592 meV. With it, the second pair of levels there lies 560 meV higher than the first, and the third 740 meV higher. The closest fit to one threefold level has a split-off energy of 321 meV. That doesn't count as a value, since levels so far apart may be unrelated, and fit by chance.", "Without the coupling, the valence edge isn't a threefold level that lies clear of the other bands, so it gets no split-off energy."]}, "run_times": {"this_property": ["r²SCAN single point, 2 runs (15 atoms): 9 s (16 k-points) and 16 s (4×4×4 k-mesh) on 4 vCPUs (Intel Xeon).", "r²SCAN single point with band energies (15 atoms, 16 k-points, bands at 22 k-points): 18 s on 16 vCPUs (Intel Xeon).", "r²SCAN single point with band energies (15 atoms, 16 k-points, bands at 21 k-points): 30 s on 4 vCPUs (Intel Xeon).", "r²SCAN+SOC single point with band energies (15 atoms, 16 k-points, with a search for the band edges over many further k-points): 35 s on 16 vCPUs (Intel Xeon).", "Together these used 18 vCPU-minutes."]}}